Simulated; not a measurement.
{"subject": "A step of wet etching: the Si–O bond of Si((CH₂)₃NH₂)(OH)₂–OSiH₃, attacked in water by water, helped by H₃PO₄, with 3 further water molecules", "context": "The cluster is a free molecule that stands for one site of a low-k film or a silane's monolayer, with no lattice to hold it. The etchant is met in hot phosphoric acid. Clusters and etchants are crossed systematically, so this needn't be a workable etch, and one step's rate isn't a film's etch rate.", "cluster_smiles": "NCCC[Si:1](O)(O)[O:2][SiH3]", "etchant_smiles": "[OH2:3].OP(O)(O)=O", "numbered_atoms": "1 is the centre, 2 leaves it, and 3 or an atom like it attacks. Protons on N, O, S and halogens are free to move, so the names are of the starting forms.", "total_charge": 0, "method": {"search": "A learned potential (OrbMol-v2), with a correction for the solvent that we fitted to DFT, searched at random for the complexes, intermediates and saddles, with protons passing directly or by way of the other molecules. It kept only paths on which the named etchant breaks the named bond, though a water may bind the centre too, and which leave the cluster's other bonds whole. So an attack by another of the molecules, on another bond or on a capping group may be faster. Most of that search ran on a quicker network that we taught to copy the potential, which then refined the lowest. All structures are closed shells, so no path by way of radicals, or of the solid's own electrons and holes, was searched.", "structures_and_vibrations": "B3LYP-D4 in PySCF, in a C-PCM continuum of water with SMD's radii (but at least 2 Å for metals), then converged the lowest candidates, followed each saddle downhill to both its ends by relaxations in short steps, and gave the vibrations, by differences of its forces. Its basis is def2-SVP on H to F, and def2-TZVP on heavier atoms without the main groups' f functions, with diffuse functions on N, chalcogens and halogens. Every structure, vibration and energy here is from DFT or beyond. ", "energies": "Final energies are single points by PySCF, in the def2-TZVPD basis with density fitting, in SMD's continuum of water at 25 °C, with SMD18's radii for Br and I and at least 2 Å for each metal. Elements past Kr have def2's scalar-relativistic core potentials, and there is no other relativity, no spin–orbit coupling and no counterpoise correction. The second continuum is C-PCM, with 1.2 times the van der Waals radii (1.32 Å for H, and at least 2.4 Å for metals) and no surface tensions. The values in a vacuum are on the same structures. There most ions with two or more negative charges don't bind their last electrons, which only the basis holds in. CCSD(T) is a composite estimate of its basis limit in a vacuum, with ωB97M-V's solvation energy added: Hartree–Fock in quadruple zeta, MP2's correlation extrapolated from triple and quadruple zeta (both by PySCF), and Psi4's DLPNO-CCSD(T) less its local MP2 in triple zeta, with its normal cut-offs, but for a tight one on pairs and looser ones on triples. The bases are jun-cc-pV(n+d)Z for H, B to F and Al to Cl, cc-pwCVnZ for the d block, and aug-cc-pwCVnZ less its highest diffuse shell for the heavier p block, with core potentials from Cu on. The d block's outer cores and the heavier p block's d shells are correlated, and other cores are frozen. On 14 small reactions of ours, the local approximation was 0.014 eV (0.6% of their mean size) from canonical CCSD(T) on average, and at most 0.04 eV (3%), and bound every complex a little too weakly.", "charges_and_bond_orders": "Charges, Wiberg's bond orders (both in intrinsic atomic orbitals) and frontier levels are ωB97M-V's in SMD. Atoms are numbered by their lines in that point's own structure, and angles are in degrees.", "free_energies": "A free energy adds to each method's energy the zero-point and thermal terms of a rigid rotor and harmonic oscillator, with Grimme's free-rotor entropy for soft modes, at 1 mol/L. Each state is the lowest arrangement that was found for it, with no symmetry number or entropy of conformers, so values are for one bond. Changes of conformer and of hydrogen bonds, the moves of protons away from an intermediate's centre or within the reactants' and products' complexes, and a metal's uptake of water are all taken to be fast.", "barriers_and_rates": "The barrier is the largest rise in free energy along the path, from the separate reactants, their complex, or any intermediate that is reached before that rise's top. B3LYP-D4, with estimated thermal terms, judges which minima off the path are so reached. But where such a minimum seemed deep enough to raise the barrier, and its way in lay within about 30 kJ/mol of that top, ωB97M-V at 25 °C settles it for all methods. Every method's barrier is along the path that is lowest by ωB97M-V, which needn't be its own lowest. Rates are Eyring's, with no tunnelling or recrossing. The continuum is that of pure water at 25 °C at every temperature, which is a rough stand-in for a hot or concentrated bath, and its own entropy is counted in the energy. Bringing molecules together costs a gas's entropy here, so a barrier from the separate reactants probably grows too fast with temperature, by roughly 15 kJ/mol in 100 K, and these rates give no reliable activation energy."}, "known_errors": "These calculations missed their check against measurements, in every method. On 31 measured rates of molecules in water, ωB97M-V's barriers are 13 kJ/mol (17%) off on average, which is over a hundredfold in rate. It orders 49 of 53 clearly different pairs of molecules' rates rightly, but its differences are about as far off as the measured ones are large. Against 19 etch rates of Si, Ge and their compounds, each taken as one site's barrier, it's 27 kJ/mol (30%) off, and orders only 16 of 21 clear pairs rightly, so it doesn't predict selectivities. Its 22 activation energies are 30 kJ/mol (51%) too low on average. No molecule tested an oxidation, fluoride's attack on Si, or any bond of Si or Ge but Si–O, and nothing tested HfO₂, ZrO₂, a low-k film or any III–V compound but AlN. For Si–O bonds, ωB97M-V's barriers are 13 kJ/mol (19%) too high on average for four methylsiloxanes with H₃O⁺ and OH⁻, but 30 (30%) too low against six etch rates of silica. Water's own path also runs in such a bath, so a barrier above water's doesn't mean that this etchant slows the step. In our own tests, three new searches in place of the one, with an earlier and less thorough way of following them up, moved 102 barriers by 4 kJ/mol (6%) on average, 13 of them by over 10, and by at most 26. Converging and vibrating the structures again in a triple-zeta basis on every atom moved 21 smaller cases' barriers by 1.2 kJ/mol (1.4%) on average, and by at most 4. The forces leave out the grid's response. Adding it, on a finer grid, moved 34 structures' free energies by 0.3 kJ/mol on average (0.4% of a typical barrier), and by at most 3.", "separate_reactants": {"about": "The zero of every level is the cluster alone at 1 mol/L, and the etchant together with its waters at 1 mol/L, each in the continuum.", "cluster": {"centre": "Si5", "centre's_charge": 1.84, "centre's_neighbours": [{"atoms": "Si5–O8", "group": "O(Si), which leaves", "length_ang": 1.643, "bond_order": 0.7, "charge": -1.02, "hydrogen_bonds_accepted": 0}, {"atoms": "Si5–C4", "group": "CH₂(C)", "length_ang": 1.858, "bond_order": 0.76, "charge": -0.76, "angle_from_the_leaving_atom": 109}, {"atoms": "Si5–O6", "group": "OH", "length_ang": 1.652, "bond_order": 0.75, "charge": -0.91, "hydrogen_bonds_accepted": 0, "angle_from_the_leaving_atom": 103}, {"atoms": "Si5–O7", "group": "OH", "length_ang": 1.636, "bond_order": 0.78, "charge": -0.97, "hydrogen_bonds_accepted": 0, "angle_from_the_leaving_atom": 111}], "highest_filled_eV": -9.745, "lowest_empty_eV": 0.86}, "etchant_with_its_waters": {"molecules": "H₃PO₄ + 4 H₂O", "highest_filled_eV": -11.133}}, "mechanism": "associative: the centre takes a new group, and the bond breaks afterwards", "lowest_path_found": [{"point": "the reactants' complex", "molecules": "Si₂C₃H₁₄NO₃⁺ + H₂PO₄⁻ + 4 H₂O", "free_energy_at_25_C_kJ_per_mol": {"ωB97M-V": -26.3, "PBE0-D3(BJ)": -30.5, "r²SCAN-D4": -29.8, "LC-ωPBE-D3(BJ)": -27.8, "ωB97M-V in C-PCM": -26.7}, "energy_without_thermal_terms_by_ωB97M-V_kJ_per_mol": -99.2, "centre": "Si5", "centre's_charge": 1.83, "centre's_neighbours": [{"atoms": "Si5–O8", "group": "O(Si), which leaves", "length_ang": 1.637, "bond_order": 0.73, "charge": -1.01, "hydrogen_bonds_accepted": 0}, {"atoms": "Si5–C4", "group": "CH₂(C)", "length_ang": 1.854, "bond_order": 0.78, "charge": -0.75, "angle_from_the_leaving_atom": 108}, {"atoms": "Si5–O6", "group": "OH", "length_ang": 1.645, "bond_order": 0.74, "charge": -0.9, "hydrogen_bonds_accepted": 1, "angle_from_the_leaving_atom": 106}, {"atoms": "Si5–O7", "group": "OH", "length_ang": 1.646, "bond_order": 0.75, "charge": -0.91, "hydrogen_bonds_accepted": 1, "angle_from_the_leaving_atom": 111}]}, {"point": "saddle 1", "what": "Between the two ends of its descents, Si5–O18 forms and H42 moves from O18 to O13.", "unstable_mode_per_cm": "152i", "that_mode_mostly_changes": ["O18–H42", "O13–H42"], "free_energy_at_25_C_kJ_per_mol": {"ωB97M-V": 32.7, "PBE0-D3(BJ)": 31.9, "r²SCAN-D4": 25.3, "LC-ωPBE-D3(BJ)": 30.8, "ωB97M-V in C-PCM": 35.5}, "energy_without_thermal_terms_by_ωB97M-V_kJ_per_mol": -41.0, "note": "By ωB97M-V, with the thermal terms, it lies under a neighbouring minimum, and so is no barrier from that side.", "centre": "Si5", "centre's_charge": 1.78, "centre's_neighbours": [{"atoms": "Si5–O8", "group": "O(Si), which leaves", "length_ang": 1.769, "bond_order": 0.56, "charge": -1.04, "hydrogen_bonds_accepted": 0}, {"atoms": "Si5–C4", "group": "CH₂(C)", "length_ang": 1.89, "bond_order": 0.73, "charge": -0.73, "angle_from_the_leaving_atom": 97}, {"atoms": "Si5–O6", "group": "OH", "length_ang": 1.715, "bond_order": 0.64, "charge": -0.85, "hydrogen_bonds_accepted": 1, "angle_from_the_leaving_atom": 90}, {"atoms": "Si5–O7", "group": "OH", "length_ang": 1.687, "bond_order": 0.71, "charge": -0.92, "hydrogen_bonds_accepted": 0, "angle_from_the_leaving_atom": 91}, {"atoms": "Si5–O18", "group": "OH", "length_ang": 1.866, "bond_order": 0.44, "charge": -0.79, "hydrogen_bonds_accepted": 2, "angle_from_the_leaving_atom": 169}], "other_changing_bonds": [{"atoms": "O13–H42", "length_ang": 1.103, "bond_order": 0.54}, {"atoms": "O18–H42", "length_ang": 1.35, "bond_order": 0.3}]}, {"point": "intermediate 1", "what": "an adduct", "molecules": "Si₂C₃H₁₅NO₄ + H₃PO₄ + 3 H₂O", "free_energy_at_25_C_kJ_per_mol": {"ωB97M-V": 35.0, "PBE0-D3(BJ)": 34.7, "r²SCAN-D4": 28.3, "LC-ωPBE-D3(BJ)": 33.7, "ωB97M-V in C-PCM": 37.6}, "energy_without_thermal_terms_by_ωB97M-V_kJ_per_mol": -41.1, "centre": "Si5", "centre's_charge": 1.78, "centre's_neighbours": [{"atoms": "Si5–O8", "group": "O(Si), which leaves", "length_ang": 1.773, "bond_order": 0.55, "charge": -1.04, "hydrogen_bonds_accepted": 0}, {"atoms": "Si5–C4", "group": "CH₂(C)", "length_ang": 1.891, "bond_order": 0.72, "charge": -0.73, "angle_from_the_leaving_atom": 96}, {"atoms": "Si5–O6", "group": "OH", "length_ang": 1.718, "bond_order": 0.64, "charge": -0.85, "hydrogen_bonds_accepted": 1, "angle_from_the_leaving_atom": 89}, {"atoms": "Si5–O7", "group": "OH", "length_ang": 1.689, "bond_order": 0.71, "charge": -0.92, "hydrogen_bonds_accepted": 0, "angle_from_the_leaving_atom": 91}, {"atoms": "Si5–O18", "group": "OH", "length_ang": 1.851, "bond_order": 0.45, "charge": -0.8, "hydrogen_bonds_accepted": 2, "angle_from_the_leaving_atom": 169}]}, {"point": "saddle 2", "what": "Between the two ends of its descents, Si5–O8 breaks and H35 moves from O15 to O8.", "unstable_mode_per_cm": "602i", "that_mode_mostly_changes": ["O8–H35", "O15–H35"], "free_energy_at_25_C_kJ_per_mol": {"ωB97M-V": 39.3, "PBE0-D3(BJ)": 40.9, "r²SCAN-D4": 34.2, "LC-ωPBE-D3(BJ)": 36.7, "ωB97M-V in C-PCM": 41.9}, "energy_without_thermal_terms_by_ωB97M-V_kJ_per_mol": -34.5, "centre": "Si5", "centre's_charge": 1.75, "centre's_neighbours": [{"atoms": "Si5–O8", "group": "O(Si), which leaves", "length_ang": 1.975, "bond_order": 0.36, "charge": -0.92, "hydrogen_bonds_accepted": 2}, {"atoms": "Si5–C4", "group": "CH₂(C)", "length_ang": 1.889, "bond_order": 0.75, "charge": -0.73, "angle_from_the_leaving_atom": 91}, {"atoms": "Si5–O6", "group": "OH", "length_ang": 1.683, "bond_order": 0.71, "charge": -0.89, "hydrogen_bonds_accepted": 0, "angle_from_the_leaving_atom": 82}, {"atoms": "Si5–O7", "group": "OH", "length_ang": 1.69, "bond_order": 0.68, "charge": -0.86, "hydrogen_bonds_accepted": 1, "angle_from_the_leaving_atom": 84}, {"atoms": "Si5–O18", "group": "OH", "length_ang": 1.761, "bond_order": 0.58, "charge": -0.9, "hydrogen_bonds_accepted": 1, "angle_from_the_leaving_atom": 172}], "other_changing_bonds": [{"atoms": "O8–H35", "length_ang": 1.252, "bond_order": 0.37}, {"atoms": "O15–H35", "length_ang": 1.167, "bond_order": 0.46}]}, {"point": "the products' complex", "molecules": "SiC₃H₁₂NO₃⁺ + H₂PO₄⁻ + SiH₄O + 3 H₂O", "free_energy_at_25_C_kJ_per_mol": {"ωB97M-V": -17.8, "PBE0-D3(BJ)": -21.2, "r²SCAN-D4": -21.5, "LC-ωPBE-D3(BJ)": -19.3, "ωB97M-V in C-PCM": -10.2}, "energy_without_thermal_terms_by_ωB97M-V_kJ_per_mol": -91.6, "centre": "Si5", "centre's_charge": 1.83, "centre's_neighbours": [{"atoms": "Si5–O8", "group": "OH(Si), which leaves", "length_ang": 3.559, "bond_order": 0, "charge": -0.89, "hydrogen_bonds_accepted": 2}, {"atoms": "Si5–C4", "group": "CH₂(C)", "length_ang": 1.852, "bond_order": 0.79, "charge": -0.75}, {"atoms": "Si5–O6", "group": "OH", "length_ang": 1.656, "bond_order": 0.72, "charge": -0.89, "hydrogen_bonds_accepted": 1}, {"atoms": "Si5–O7", "group": "OH", "length_ang": 1.646, "bond_order": 0.76, "charge": -0.93, "hydrogen_bonds_accepted": 0}, {"atoms": "Si5–O18", "group": "OH", "length_ang": 1.649, "bond_order": 0.76, "charge": -0.91, "hydrogen_bonds_accepted": 0}]}], "barrier": {"at_25_C_kJ_per_mol": {"ωB97M-V": 65.6, "PBE0-D3(BJ)": 71.4, "r²SCAN-D4": 64.0, "LC-ωPBE-D3(BJ)": 64.5, "ωB97M-V in C-PCM": 68.6}, "range_over_the_methods_kJ_per_mol": 7.4, "that_range_as_percent_of_ωB97M-V's_barrier": 11, "by_ωB97M-V_it_runs": "from the reactants' complex to saddle 2", "its_parts_by_ωB97M-V_kJ_per_mol": {"energy_in_a_vacuum": 83.8, "the_continuum": -19.1, "zero_point_energy": -6.7, "thermal_enthalpy": -4.5, "minus_T_times_entropy": 12.0}, "the_same_rise_by_the_structures'_B3LYP-D4_kJ_per_mol": 83.5}, "rates": [{"celsius": 25, "barrier_by_ωB97M-V_kJ_per_mol": 65.6, "log10_of_the_rate_per_second_with_1_mol_per_L_of_etchant": {"ωB97M-V": 1.3, "PBE0-D3(BJ)": 0.3, "r²SCAN-D4": 1.6, "LC-ωPBE-D3(BJ)": 1.5, "ωB97M-V in C-PCM": 0.8}, "log10_of_the_dilute_rate_constant_from_the_separate_reactants_by_ωB97M-V_L_per_mol_s": 5.9}, {"celsius": 80, "barrier_by_ωB97M-V_kJ_per_mol": 67.0, "log10_of_the_rate_per_second_with_1_mol_per_L_of_etchant": {"ωB97M-V": 3.0, "PBE0-D3(BJ)": 2.1, "r²SCAN-D4": 3.2, "LC-ωPBE-D3(BJ)": 3.1, "ωB97M-V in C-PCM": 2.5}}, {"celsius": 160, "barrier_by_ωB97M-V_kJ_per_mol": 68.9, "log10_of_the_rate_per_second_with_1_mol_per_L_of_etchant": {"ωB97M-V": 4.7, "PBE0-D3(BJ)": 3.9, "r²SCAN-D4": 4.8, "LC-ωPBE-D3(BJ)": 4.8, "ωB97M-V in C-PCM": 4.3}}], "net_reaction": {"about": "That bond's reaction with the neutral reagent, between separate molecules in the continuum with no explicit water, each at 1 mol/L but for water, which is pure. Against eight measured equilibria, ωB97M-V's net reactions are 28 kJ/mol (109%) too favourable for the four in which HF replaces a borate's OH, and 6 (47%) off on average for the rest.", "smiles": "NCCC[Si](O)(O)O[SiH3] + O >> NCCC[Si](O)(O)O + O[SiH3]", "free_energy_at_25_C_kJ_per_mol": {"ωB97M-V": 8.7, "PBE0-D3(BJ)": 9.8, "r²SCAN-D4": 8.3, "LC-ωPBE-D3(BJ)": 11.6, "CCSD(T)": 10.7, "ωB97M-V in C-PCM": 8.6}, "energy_without_thermal_terms_by_ωB97M-V_kJ_per_mol": 21.8}, "other_saddles_or_held_points": {"about": "These are the structures' own B3LYP-D4 energies, with no thermal terms, above the reactants' complex. None is on the paths above.", "list": [{"between": ["the reactants' complex", "an adduct"], "is_a_saddle": true, "energy_kJ_per_mol": 61.1, "changing_bonds_ang": ["Si–O 2.27"]}, {"between": ["the products' complex", "an adduct"], "is_a_saddle": true, "energy_kJ_per_mol": 87.0, "changing_bonds_ang": ["Si–O 2.23"]}, {"between": ["the reactants' complex", "the products' complex"], "is_a_saddle": true, "energy_kJ_per_mol": 101.6, "changing_bonds_ang": ["O–H 1.54", "O–H 1.02", "O–H 1.32", "O–H 1.11"]}]}, "starts_in_the_search": 10356, "series": ["Si(OH)₂R–OSiH₃, in which what changes is the group R on the centre", "Si((CH₂)₃NH₂)(OH)₂–OSiH₃ with each etchant"], "structures_ang": {"the separate cluster": ["N -1.645 1.222 -0.541", "C -1.725 1.026 0.921", "C -0.429 0.479 1.525", "C -0.115 -1.003 1.228", "Si 0.409 -1.446 -0.498", "O 0.758 -3.052 -0.661", "O -0.729 -1.025 -1.596", "O 1.846 -0.723 -0.836", "Si 2.618 0.637 -1.335", "H -0.970 1.961 -0.756", "H -2.544 1.548 -0.900", "H -2.550 0.322 1.120", "H -1.980 1.973 1.430", "H 0.413 1.124 1.210", "H -0.506 0.608 2.617", "H -0.988 -1.626 1.496", "H 0.703 -1.336 1.892", "H 0.031 -3.684 -0.559", "H -1.173 -0.143 -1.300", "H 3.622 0.272 -2.364", "H 3.306 1.265 -0.182", "H 1.648 1.602 -1.910"], "the reactants' complex": ["N -1.678 -0.748 2.624", "C -2.646 -1.633 1.911", "C -2.359 -1.767 0.418", "C -1.152 -2.650 0.033", "Si 0.547 -1.916 0.130", "O 0.713 -0.564 -0.791", "O 0.883 -1.556 1.701", "O 1.613 -3.008 -0.462", "Si 2.926 -3.254 -1.425", "O 1.932 2.792 -1.602", "O -1.869 1.878 1.736", "P -1.117 2.294 0.511", "O -1.858 1.789 -0.828", "O -1.139 3.878 0.437", "O 0.298 1.776 0.354", "O 0.117 4.809 -1.685", "O 1.971 0.810 2.248", "O 2.014 0.357 -3.025", "H -0.699 -1.073 2.497", "H -1.874 -0.729 3.631", "H -3.642 -1.195 2.068", "H -2.620 -2.614 2.406", "H -2.272 -0.762 -0.029", "H -3.269 -2.209 -0.017", "H -1.268 -2.962 -1.020", "H -1.170 -3.586 0.620", "H 0.514 0.321 -0.374", "H 1.409 -0.733 1.915", "H 3.963 -2.228 -1.159", "H 3.467 -4.599 -1.122", "H 2.527 -3.190 -2.852", "H 1.982 2.040 -2.233", "H 1.401 2.427 -0.855", "H -1.734 0.244 2.275", "H -2.812 1.973 -0.842", "H -0.679 4.261 -0.379", "H 0.800 4.101 -1.822", "H -0.448 4.780 -2.472", "H 1.392 1.284 1.600", "H 2.878 0.971 1.946", "H 1.423 0.270 -3.788", "H 1.535 -0.079 -2.282"], "saddle 1": ["N -0.725 3.220 -0.602", "C 0.350 3.243 0.437", "C 0.721 1.836 0.892", "C 1.262 0.937 -0.229", "Si 1.907 -0.780 0.230", "O 1.138 -2.117 -0.521", "O 3.027 -0.929 1.483", "O 3.191 -0.852 -0.984", "Si 3.734 -0.111 -2.321", "O -2.812 1.687 0.345", "O -3.753 -1.854 -0.276", "P -2.364 -2.073 0.200", "O -1.777 -0.867 0.999", "O -2.317 -3.343 1.137", "O -1.390 -2.340 -1.012", "O -4.534 0.475 -1.456", "O 0.051 -3.635 2.198", "O 0.607 -1.054 1.540", "H -1.047 4.170 -0.825", "H -1.561 2.656 -0.277", "H -0.038 3.838 1.276", "H 1.211 3.770 0.004", "H -0.158 1.378 1.369", "H 1.477 1.953 1.685", "H 0.474 0.756 -0.984", "H 2.058 1.488 -0.757", "H 1.610 -2.383 -1.323", "H 3.935 -0.872 1.154", "H 2.649 0.109 -3.320", "H 4.782 -0.951 -2.959", "H 4.336 1.218 -2.021", "H -2.397 0.851 0.647", "H -3.450 1.384 -0.345", "H -0.394 2.804 -1.481", "H -0.394 -2.263 -0.805", "H -1.418 -3.512 1.581", "H -4.216 0.479 -2.372", "H -4.264 -0.406 -1.095", "H 0.026 -3.715 3.164", "H 0.378 -2.715 2.018", "H 0.789 -0.566 2.355", "H -0.704 -0.916 1.248"], "intermediate 1": ["N -0.857 3.224 -0.333", "C 0.275 3.208 0.645", "C 0.728 1.785 0.953", "C 1.248 1.015 -0.269", "Si 1.956 -0.720 -0.014", "O 1.151 -2.012 -0.810", "O 3.206 -0.943 1.100", "O 3.110 -0.656 -1.358", "Si 3.620 0.262 -2.592", "O -2.819 1.536 0.617", "O -3.695 -2.008 -0.095", "P -2.259 -2.197 0.226", "O -1.664 -1.025 1.083", "O -2.055 -3.534 1.036", "O -1.390 -2.292 -1.083", "O -4.591 0.347 -1.151", "O 0.407 -3.776 1.845", "O 0.803 -1.142 1.371", "H -1.228 4.174 -0.457", "H -1.649 2.599 -0.011", "H -0.089 3.710 1.552", "H 1.087 3.810 0.214", "H -0.104 1.247 1.429", "H 1.520 1.867 1.716", "H 0.436 0.883 -1.009", "H 2.006 1.639 -0.771", "H 1.553 -2.184 -1.674", "H 4.074 -0.838 0.683", "H 4.609 -0.500 -3.399", "H 4.283 1.514 -2.127", "H 2.503 0.663 -3.494", "H -2.360 0.702 0.851", "H -3.504 1.243 -0.029", "H -0.561 2.896 -1.260", "H -0.378 -2.191 -0.960", "H -1.107 -3.689 1.375", "H -4.324 -0.540 -0.804", "H -5.530 0.434 -0.929", "H 0.472 -3.939 2.798", "H 0.673 -2.825 1.719", "H 1.045 -0.710 2.203", "H -0.601 -1.036 1.216"], "saddle 2": ["N -1.491 2.023 -0.947", "C -0.393 2.443 -0.028", "C 0.971 2.414 -0.706", "C 1.434 1.038 -1.218", "Si 1.812 -0.289 0.071", "O 2.991 -1.433 -0.294", "O 0.764 -0.562 1.370", "O 0.646 -1.572 -0.874", "Si 1.147 -2.450 -2.196", "O 1.692 1.166 3.413", "O -3.947 -0.680 0.197", "P -2.564 -1.222 0.285", "O -1.819 -0.668 1.565", "O -2.624 -2.797 0.436", "O -1.670 -0.875 -0.934", "O -4.026 2.055 0.291", "O -0.169 -3.658 0.871", "O 2.872 0.691 1.078", "H -1.470 2.553 -1.827", "H -2.434 2.162 -0.508", "H -0.440 1.775 0.842", "H -0.633 3.460 0.309", "H 1.694 2.814 0.022", "H 0.952 3.133 -1.544", "H 0.737 0.669 -1.985", "H 2.390 1.186 -1.752", "H 3.865 -1.201 0.051", "H 0.992 -0.058 2.181", "H -0.082 -2.826 -2.940", "H 1.848 -3.690 -1.794", "H 2.013 -1.646 -3.090", "H 2.319 1.150 2.645", "H 2.162 0.721 4.134", "H -1.439 1.012 -1.173", "H -0.554 -1.215 -0.904", "H -1.722 -3.210 0.628", "H -4.100 1.068 0.264", "H -4.748 2.381 -0.268", "H 0.273 -2.895 0.439", "H 0.063 -3.586 1.810", "H 3.494 1.260 0.605", "H -0.808 -0.642 1.476"], "the products' complex": ["N -1.409 1.800 -1.634", "C -0.872 2.734 -0.603", "C 0.616 3.002 -0.788", "C 1.535 1.771 -0.685", "Si 1.838 0.994 0.969", "O 0.432 0.607 1.753", "O 2.754 -0.365 0.824", "O 1.345 -2.054 -0.802", "Si 1.944 -2.849 -2.128", "O -4.186 1.349 -1.350", "O -3.513 -1.176 -0.646", "P -2.123 -1.254 -0.089", "O -2.026 -0.210 1.119", "O -1.952 -2.699 0.551", "O -0.977 -0.959 -1.043", "O 0.656 -1.304 3.646", "O 0.407 -3.184 1.575", "O 2.708 2.075 1.861", "H -2.455 1.740 -1.583", "H -1.068 0.821 -1.506", "H -1.097 2.289 0.375", "H -1.439 3.670 -0.691", "H 0.904 3.758 -0.040", "H 0.758 3.480 -1.773", "H 1.217 0.978 -1.382", "H 2.543 2.058 -1.032", "H 0.522 -0.035 2.505", "H 2.343 -1.063 0.260", "H 1.047 -3.964 -2.523", "H 3.270 -3.381 -1.740", "H 2.088 -1.920 -3.277", "H -4.028 0.396 -1.117", "H -4.677 1.331 -2.185", "H -1.161 2.106 -2.583", "H 0.432 -1.614 -0.892", "H -1.051 -2.886 0.973", "H 1.474 -1.310 4.168", "H -0.063 -1.353 4.296", "H 0.553 -2.550 2.312", "H 0.927 -2.837 0.819", "H 2.887 1.885 2.794", "H -1.103 0.124 1.293"]}, "run_times": ["search by a learned potential (OrbMol-v2) plus a model of solvation (42 atoms): 1,098 s on 32 vCPUs (AMD EPYC).", "convergence of saddles, with the descents to their ends, by B3LYP-D4 in C-PCM water, in PySCF, 6 runs (42 atoms): 1,484 to 4,107 s each on 16 vCPUs (AMD EPYC, Intel Xeon).", "relaxation of the lowest candidates by B3LYP-D4 in C-PCM water, in PySCF, 3 runs (42 atoms): 914 to 1,384 s each on 16 vCPUs (AMD EPYC, Intel Xeon).", "vibrations by B3LYP-D4 in C-PCM water, in PySCF, 10 runs (42 atoms): 1,095 to 1,795 s each on 32 vCPUs (AMD EPYC, Intel Xeon).", "def2-TZVPD single points in PySCF, in four functionals in SMD water, and in ωB97M-V also in C-PCM and a vacuum, 8 runs (42 atoms): 876 to 1,487 s each on 16 vCPUs (AMD EPYC, Intel Xeon).", "search by a learned potential (OrbMol-v2) plus a model of solvation, 3 runs (19 to 22 atoms): 266 to 636 s each on 16 vCPUs (AMD EPYC, Intel Xeon).", "relaxation of the lowest candidates by B3LYP-D4 in C-PCM water, in PySCF, 2 runs (20 to 22 atoms): 182 to 221 s each on 8 vCPUs (AMD EPYC).", "vibrations by B3LYP-D4 in C-PCM water, in PySCF, 3 runs (19 to 22 atoms): 216 to 344 s each on 16 vCPUs (AMD EPYC).", "search by a learned potential (OrbMol-v2) plus a model of solvation, 2 runs (3 to 6 atoms): 10 to 18 s each on 4 vCPUs (AMD EPYC).", "relaxation of the lowest candidates by B3LYP-D4 in C-PCM water, in PySCF, 3 runs (3 to 19 atoms): 17 to 280 s each on 4 vCPUs (AMD EPYC).", "vibrations by B3LYP-D4 in C-PCM water, in PySCF, 2 runs (3 to 6 atoms): 7 to 21 s each on 4 vCPUs (AMD EPYC).", "def2-TZVPD single points in PySCF, in four functionals in SMD water, and in ωB97M-V also in C-PCM and a vacuum, 5 runs (3 to 22 atoms): 18 to 472 s each on 4 vCPUs (AMD EPYC, Intel Xeon)."]}